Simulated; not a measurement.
{"formula": "Sc2HfCo3", "space_group": "P4/mmm", "property": "Bader charges", "method": {"name": "r²SCAN, with Bader's analysis of the density", "program": "our DFT code", "known_error": "In our tests on over 100 crystals, our DFT code's and VASP's mean charges of an element differed by 0.01 e in the median, and by about 0.3 e at most, in perchlorates, where our DFT code's match a calculation with all the electrons."}, "notes": ["Sites are numbered by element in the order of the structure's list, and are given only where an element's atoms differ by 0.05 e or more.", "A Bader charge is not an oxidation state: in a salt it's usually smaller, and in an alloy it also counts how the atoms share the space.", "Our own script averages the atoms' charges, and gives any maximum of the density on a bond between two like atoms of a non-metal or metalloid to those atoms.", "Electrons between the atoms, as in an electride, count as an atom's unless the density has a maximum there.", "The values leave out spin–orbit coupling.", "The remaining notes are on the crystal's structure and ground state.", "r²SCAN can give a metal moments that are too large, or that the real one lacks, and can choose the wrong order."], "structure": {"cell": {"a": 3.148, "c": 9.464}, "sites": [["Sc", "2g", 0, 0, 0.3355], ["Hf", "1a", 0, 0, 0], ["Co", "1d", 0.5, 0.5, 0.5], ["Co", "2h", 0.5, 0.5, 0.1599]], "relaxed_in": "r²SCAN", "starting_structure": "a calculated one from the Open Quantum Materials Database"}, "values": {"mean_charges_e": {"Sc": 1.45, "Hf": 1.36, "Co": -1.42}, "charges_of_unlike_sites_e": {"Co1": -1.5, "Co2": -1.38}, "mean_basin_volumes_Å3": {"Sc": 10.8, "Hf": 13.9, "Co": 19.4}}, "ground_state": {"method": "r²SCAN", "program": "our DFT code", "energy_above_hull_meV_per_atom": 0, "magnetic_order": "ferromagnetic"}, "run_times": {"this_property": ["Our DFT code, r²SCAN single point with Bader charges (6 atoms, 968 k-points, spin-polarised): 78 s on 4 vCPUs (AMD EPYC)."]}}